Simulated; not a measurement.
{"formula": "Ba6Sn2NF", "space_group": "Fm-3m", "property": "surface energy and work function", "of": {"face": "(1 0 0)", "terminations": ["Ba, with 2 Sn at 0.08 Å beneath it as cut", "Ba4NF, with BaSn2 at 2.72 Å beneath it as cut"]}, "method": {"name": "r²SCAN+rVV10 on a slab", "program": "dft", "known_error": "In our r²SCAN tests, work functions were 0.2 eV too low on average and up to 0.7 (37 faces of 16 crystals), and five elements' mean surface energies within 21% of measurement; compounds' are untested."}, "notes": ["The surface stress is rough: in our test on one face of a metal, it went from 0.8 to 1.9 N/m with the mesh and the thickness.", "The cut breaks 13.2 Ba–Sn (3.89 Å), 1.7 Ba–F (2.83 Å) and 1.7 Ba–N (2.67 Å) bonds per nm², for the two new faces together.", "The slab's two sides differ, so its energy and stress are their means, and any pair of numbers is in the order of the terminations.", "The slab is bare and stoichiometric. A learned potential (PET-OMat) chose its cut and starting positions, from which r²SCAN+rVV10 relaxed it, with its middle held. A reconstruction may have been missed, and no other thickness was tried.", "The values leave out spin–orbit coupling."], "caution": "The crystal's structure or ground state is in some doubt; see the notes after the results.", "values": {"mean_surface_energy_J_per_m2": 0.73, "work_function_eV": [2.88, 2.65], "mean_tensile_surface_stress_averaged_over_directions_N_per_m": 0.6, "outer_atoms_move_out_from_slab_middle_A": [{"Ba": 0.18}, {"F": -0.08, "Ba": 0.05, "N": -0.19}]}, "structure": {"cell": {"a": 10.99}, "sites": [["Ba", "24e", 0.2427, 0, 0], ["Sn", "8c", 0.25, 0.25, 0.25], ["N", "4a", 0, 0, 0], ["F", "4b", 0.5, 0.5, 0.5]], "relaxed_in": "r²SCAN+rVV10", "starting_structure": "a calculated one from the Alexandria database", "slab": {"atoms": 30, "thickness_A": 16.5, "surface_cell": {"a": 7.77, "b": 7.77, "gamma": 90.0}}}, "ground_state": {"method": "r²SCAN+rVV10", "program": "dft", "energy_above_hull_meV_per_atom": 0, "magnetic_order": "none"}, "notes_on_the_results": {"notes": ["The remaining notes are on the crystal's structure and ground state.", "The ground state's bands, in r²SCAN+rVV10, touch or overlap only slightly, and that functional can close a real gap."]}, "run_times": {"this_property": ["The learned potential PET-OMat, first guess at the structure, which DFT may not use (10 atoms): 9 s on 4 vCPUs (AMD EPYC).", "The learned potential PET-OMat, screening and relaxations of candidate slabs, 3 runs (at most 112 atoms): from 78 s (1 face) to 3.9 min (8 faces) on 16 vCPUs (AMD EPYC), summing to 7.2 min.", "r²SCAN+rVV10 relaxation in a fixed cell, 4 runs (cell with vacuum, 5 steps): from 11 s (20 atoms, 25 k-points) to 75 s (40 atoms, 15 k-points) on 16 vCPUs, summing to 3.0 min.", "r²SCAN+rVV10 single point, 5 runs: from 24 s (20 atoms, 49 k-points, cell with vacuum) to 2.0 min (20 atoms, 385 k-points) on 16 vCPUs (Intel Xeon), summing to 5.7 min.", "r²SCAN+rVV10 single point, 3 runs (10 atoms): from 47 s (539 k-points) to 3.2 min (595 k-points) on 4 vCPUs (Intel Xeon), summing to 5.8 min.", "r²SCAN+rVV10 single point with band energies (40 atoms, 35 k-points, bands at 14 k-points, cell with vacuum): 2.4 min on 16 vCPUs (Intel Xeon).", "Together these used 5.3 vCPU-hours.", "These runs were for 4 cuts of its faces together."]}}